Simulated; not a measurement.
{"formula": "WMoSe2S2", "space_group": "P-6m2", "property": "point defect", "of": {"defect": "Nb on Mo's site"}, "method": {"name": "r²SCAN+rVV10 supercell at one k-point, searched from several starting structures in PBEsol, corrected for its size, and set against HSE06's band edges", "program": "VASP 6.6.1, with our DFT code for the band edges and the permittivity, and pydefect 0.10.1 for the correction", "known_error": "Twenty-four acceptors' levels were 0.26 eV from measured ones on average, and mostly too deep; formation energies were 0.5 eV off for Schottky and Frenkel pairs, nearly all in halides, and a like calculation of neutral oxygen vacancies was 0.8 eV off."}, "notes": ["Charges from +1 to −1 were calculated, in a supercell of 54 atoms whose images lie 9.7 Å apart. There, at one mean-value k-point, away from Γ, VASP relaxed ten defect structures with PBEsol, and then, with r²SCAN+rVV10, the best at each charge that the defect held. A relaxation stops, often at its first step in the second functional, once it is predicted to gain under 4 meV more in the first or 8 meV in the second, and that gain is counted. One that runs out of steps may have up to 50 meV left. The size correction (after Kumagai and Oba) uses a static permittivity of 6.1 to 14.9 by axis.", "Where Nb has a partly filled d or f shell, its levels are less sure, since r²SCAN misplaces such a shell.", "Each charge's spin was chosen at a k-point that splits degenerate levels, and in PBEsol unless another came close there, so a higher one may be the true one. Only the nearest neighbours are listed, so longer bonds may be left out."], "caution": "The crystal's structure or ground state is in some doubt; see the notes after the results.", "values": {"host_band_gap_eV": 1.25, "stable_charges": [0, -1], "transition_levels": [{"charges": "0/-1", "above_valence_band_eV": 0.09, "below_conduction_band_eV": 1.17, "kind": "shallow acceptor"}], "formation_energy_with_fermi_level_at_valence_band_top_eV": {"0": 0.75, "-1": 0.83}, "formation_energy_with_fermi_level_in_mid_gap_eV": 0.21, "growth_for_these_energies": {"favours_the_defect": "most", "chemical_potentials_from_elements_at_0_K_eV": {"Nb": -1.84, "Mo": -1.08}, "in_equilibrium_with": ["the phases into which the crystal would decompose, in its place", "solid MoSe₂ from the Materials Project", "solid NbSe₂ from the Materials Project"]}}, "structure": {"cell": {"a": 3.232, "c": 12.814}, "sites": [["W", "1a", 0, 0, 0], ["Mo", "1d", "1/3", "2/3", 0.5], ["Se", "2g", 0, 0, 0.3687], ["S", "2h", "1/3", "2/3", 0.1204]], "relaxed_in": "r²SCAN+rVV10", "starting_structure": "a calculated one from the Alexandria database"}, "ground_state": {"method": "r²SCAN+rVV10", "program": "our DFT code", "energy_above_hull_meV_per_atom": 13, "magnetic_order": "none"}, "notes_on_the_results": {"notes": ["Aligned by the mean electrostatic potential, HSE06's valence-band top lies 0.23 eV below r²SCAN+rVV10's, and its conduction-band bottom 0.10 eV above r²SCAN+rVV10's, whose gap is 0.93 eV with the supercell's settings. These values leave out spin–orbit coupling, which narrows the ground state's gap by 0.04 eV. Unless it is said below, a deep level stays put while those edges move, so its depth changes by that edge's shift.", "The level (0/−1) is shallow: no deeper state of its hole was found by a search that began in PBEsol, and a hydrogen-like model with a calculated band mass of 0.78 free-electron masses binds it by roughly 0.086 eV.", "At a charge of −1, it has 6 Se at 2.56 Å, where Mo had 6 Se at 2.51 Å.", "These energies put the crystal 13 meV per atom above its competing phases of other formulas, which is within the functional's error, so it is taken as level with them, which narrows the chemical potentials' range or fixes them.", "With the Fermi level less than 0.42 eV below the conduction-band bottom its energy is below zero, so it would form until it had pushed the Fermi level back.", "The remaining notes are on the crystal's structure and ground state.", "At its size, the gap in r²SCAN+rVV10 is typically 20 to 40% too narrow, by our tests, and can be under half the real one."]}, "run_times": {"this_property": ["Our DFT code, r²SCAN single point, 2 runs (6 atoms): 3 s (98 k-points) and 6 s (432 k-points) on 4 vCPUs (AMD EPYC).", "Our DFT code, r²SCAN single point with band energies, 3 runs (6 atoms): from 6 s (300 k-points, bands at 12 k-points) to 20 s (300 k-points, bands at 124 k-points) on 4 vCPUs, summing to 35 s.", "Our DFT code, HSE06 single point with band energies (6 atoms, 243 k-points, bands at 2 k-points): 54 s on 16 vCPUs (Intel Xeon).", "Our DFT code, HSE06 single point (6 atoms, 243 k-points): 59 s on 16 vCPUs (AMD EPYC).", "Our DFT code, r²SCAN DFPT Γ-point phonons, permittivity and Born charges with their ground state (6 atoms, 300 k-points, further k-points of its own for the field's response): 19 s on 16 vCPUs (AMD EPYC).", "pydefect, finite-size charge corrections, 9 runs: 2 to 3 s each on 4 vCPUs, summing to 25 s.", "Its runs, timed or not, include those on the perfect crystal, and any on an element, but not those behind its hull of competing phases."]}}